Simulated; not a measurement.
{"formula": "PdGeSeS2", "space_group": "C2/m", "property": "point defect", "of": {"defect": "Pd on Ge's site"}, "method": {"name": "HSE06 supercell at one k-point, with the atoms held where r²SCAN+rVV10 left them after a search in PBEsol, and corrected for its size", "program": "VASP 6.6.1, with our DFT code for the band gap and the permittivities, our DFT code for the search for higher spins, and pydefect 0.10.1 for the correction"}, "notes": ["Charges from +2 to −4 were calculated, in a supercell of 50 atoms whose images lie 10.1 Å apart. There, at one mean-value k-point, away from Γ, VASP relaxed 24 defect structures with PBEsol, and then, with r²SCAN+rVV10, the best at each charge that the defect held. A relaxation stops, often at its first step in the second functional, once it is predicted to gain under 4 meV more in the first or 8 meV in the second, and that gain is counted. One that runs out of steps may have up to 50 meV left. The size correction (after Kumagai and Oba) uses a static permittivity of 6.4 to 11.7 by axis.", "The remaining notes are on the crystal's structure and ground state.", "The gap in r²SCAN+rVV10 is typically 20 to 30% too narrow, by our tests."], "caution": "Some of these results are doubtful; see the notes after them.", "values": {"host_band_gap_eV": 2.04, "stable_charges": null, "transition_levels": [{"charges": "0/-1", "above_valence_band_eV": 0.86, "below_conduction_band_eV": 1.18}, {"charges": "-1/-2", "above_valence_band_eV": 1.79, "below_conduction_band_eV": 0.25}]}, "structure": {"cell": {"a": 14.324, "b": 3.502, "c": 9.364, "beta": 107.33}, "sites": [["Pd", "4i", 0.1174, 0, 0.4823], ["Ge", "4i", 0.4152, 0, 0.1904], ["Se", "4i", 0.4118, 0, 0.7071], ["S", "4i", 0.1294, 0, 0.9646], ["S", "4i", 0.3251, 0, 0.3476]], "relaxed_in": "r²SCAN+rVV10", "starting_structure": "a calculated one from the Open Quantum Materials Database"}, "ground_state": {"method": "r²SCAN+rVV10", "program": "our DFT code", "energy_above_hull_meV_per_atom": 2, "magnetic_order": "none"}, "notes_on_the_results": {"notes": ["VASP then ran HSE06 on six of the defect's structures and on the perfect cell, with the atoms held. Those are the states that were stable in r²SCAN or might become so, with any other spin that lay lowest in PBEsol but that neither of the two could hold, and the hybrid hasn't tested any other charge. The valence-band top is the perfect cell's highest level, moved by r²SCAN's step from its k-point to the true top, and the gap of 2.0 eV is HSE06's by our DFT code.", "The level (0/−1) lies 0.86 eV above the valence-band top and 1.18 eV below the conduction-band bottom. (−1/−2) lies 1.79 eV above the valence-band top and 0.25 eV below the conduction-band bottom. It isn't known whether the defect can turn positive.", "At a charge of −2, it has 3 S at 2.21 to 2.43 Å and 1 Se at 2.37 Å, where Ge had 3 S at 2.24 Å and 1 Se at 2.38 Å, and lies 0.3 Å off the site. At a charge of −1, with one unpaired electron and 73% of the atoms' spin on one Pd and one S, it has 3 S at 2.22 to 2.41 Å and 1 Se at 2.41 Å, where Ge had 3 S at 2.24 Å and 1 Se at 2.38 Å, and lies 0.3 Å off the site. At a charge of 0, it has 3 S at 2.20 to 2.33 Å and 1 Se at 2.42 Å, where Ge had 3 S at 2.24 Å and 1 Se at 2.38 Å, and lies 0.3 Å off the site.", "Where a closed shell's last filled and first empty orbitals lay close in energy and were at least partly localised, our DFT code relaxed it in r²SCAN+rVV10 both without spin and as a triplet. For the charge of +2, where they lay 0.28 eV apart, the triplet puts a hole into the valence band, and so isn't counted as a state of the defect; its total energy is 0.05 eV higher than the closed shell's. With the true, wider gap the defect might hold such a triplet, so the spin at +2 is unsure in r²SCAN+rVV10. For the charge of 0, where they lay 0.60 eV apart, the triplet lies 0.18 eV higher than the closed shell. For the charge of −2, where they lay 0.79 eV apart, the triplet lies 0.25 eV higher than the closed shell. Our DFT code then ran HSE06 on both spins, each held at its own structure in r²SCAN+rVV10. In HSE06 the triplet at +2 puts a carrier into a band. At the closed shell's structure instead, the triplet lies 0.13 eV higher than the closed shell. In HSE06 the triplet at 0 is 0.22 eV higher than the closed shell. In HSE06 the triplet at −2 is 0.15 eV higher than the closed shell. No state with opposed spins and no net moment was sought.", "Where Pd has a partly filled d or f shell, its levels are less sure, since its structures and spins come from semilocal functionals, and a hybrid too can misplace such a shell. That near the conduction-band bottom, and at so high a charge, (−1/−2) may not lie in the gap at all, given the error of the correction for the cell's size.", "Each charge's spin was chosen at a k-point that splits degenerate levels, and in PBEsol unless another came close there or a triplet was run as above, so a higher one may be the true one. Only the nearest neighbours are listed, so longer bonds may be left out.", "With two or more holes, this defect may have a lower structure than the search found, since the atoms around it can then bond or move in more ways than were tried. So the values that this is likeliest to change aren't given, and the others are for the structures that were found."], "on_the_method": {"known_error": "This sort of defect wasn't checked systematically, but donors' levels deeper than 0.1 eV were 0.3 eV from measured ones on average, and anion vacancies' 0.5 eV."}}, "run_times": {"this_property": ["Our DFT code, r²SCAN single point, 2 runs (10 atoms): 11 s (60 k-points) and 23 s (225 k-points) on 4 vCPUs (AMD EPYC).", "Our DFT code, r²SCAN single point with band energies (10 atoms, 60 k-points, bands at 104 k-points): 9 s on 16 vCPUs (AMD EPYC).", "Our DFT code, r²SCAN single point with band energies, 2 runs (10 atoms, 60 k-points): 13 s (bands at 26 k-points) and 16 s (bands at 32 k-points) on 4 vCPUs (AMD EPYC).", "Our DFT code, HSE06 single point with band energies (10 atoms, 60 k-points, bands at 5 k-points): 2.2 min on 16 vCPUs (Intel Xeon).", "Our DFT code, r²SCAN single point with band energies (10 atoms, 96 k-points, bands at 4 k-points): 10 s on 4 vCPUs (Intel Xeon).", "Our DFT code, r²SCAN DFPT Γ-point phonons, permittivity and Born charges with their ground state (10 atoms, 60 k-points, further k-points of its own for the field's response): 56 s on 16 vCPUs (Intel Xeon).", "pydefect, finite-size charge corrections, 44 runs: 2 to 4 s each on 4 vCPUs, summing to 98 s.", "Our DFT code, r²SCAN+rVV10 relaxation of a supercell's atoms, to compare its spins, 6 runs (50 atoms, 1 k-point): from 1.8 min (3 steps) to 11 min (spin-polarised, 6 steps) on 4 vCPUs (Intel Xeon), summing to 37 min.", "Our DFT code, HSE06 single point of a supercell, to compare its spins, 7 runs (50 atoms, 1 k-point): from 58 s to 3.9 min on 4 vCPUs (Intel Xeon), summing to 18 min.", "Its runs, timed or not, include those on the perfect crystal, and the semilocal search for the defect's structures."]}}